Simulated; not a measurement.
{"formula": "Rb3Au3Sb2", "space_group": "R-3m", "property": "surface energy and band edges", "of": {"face": "(0 1 -1 2)", "terminations": ["RbAu, with Rb at 0.79 Å beneath it as cut", "Rb, with Au2Sb2 at 1.68 Å beneath it as cut"]}, "method": {"name": "r²SCAN+rVV10 on a slab", "program": "dft"}, "notes": ["The slab's two sides differ, so its energy and stress are their means, and any pair of numbers is in the order of the terminations.", "The slab is bare and stoichiometric. A learned potential (PET-OMat) chose its cut.", "The values leave out spin–orbit coupling.", "The remaining notes are on the crystal's structure and ground state.", "The gap in r²SCAN+rVV10 is typically 20 to 30% too narrow, by our tests."], "caution": "Some of these results are doubtful; see the notes after them.", "structure": {"cell": {"a": 6.406, "c": 21.78}, "sites": [["Rb", "3a", 0, 0, 0], ["Rb", "6c", 0, 0, 0.4198], ["Au", "9d", 0.5, 0, 0.5], ["Sb", "6c", 0, 0, 0.255]], "relaxed_in": "r²SCAN+rVV10", "starting_structure": "a measured one from the Crystallography Open Database", "slab": {"atoms": 40, "thickness_A": 24.7, "surface_cell": {"a": 6.41, "b": 8.15, "gamma": 90.0}}}, "values": {"mean_surface_energy_J_per_m2": null, "ionisation_energy_eV": null, "electron_affinity_eV": null}, "ground_state": {"method": "r²SCAN+rVV10", "program": "dft", "energy_above_hull_meV_per_atom": 0, "magnetic_order": "none"}, "notes_on_the_results": {"notes": ["As cut, the slab has an electric field inside, from a polar cut or from charge that passes between its sides, and it wasn't relaxed. Another termination of this face needn't have one. Such a field tilts a slab's levels, and makes its energy depend on its thickness. So its figures are unreliable, and none is given as a value.", "The cut breaks 9.6 Rb–Sb (3.70 to 4.07 Å) and 1.9 Au–Sb (2.67 Å) bonds per nm², besides 15.3 Rb–Au (3.65 to 4.07 Å), 7.7 Rb–Rb (3.49 to 4.15 Å) and 3.8 Au–Au (3.20 Å) contacts, for the two new faces together."], "on_the_method": {"known_error": "None applies, since it gives no value."}}, "run_times": {"this_property": ["The learned potential PET-OMat, first guess at the structure, which DFT may not use (8 atoms): 11 s on 4 vCPUs (Intel Xeon).", "The learned potential PET-OMat, screening and relaxations of candidate slabs, 3 runs (at most 128 atoms): from 74 s (1 face) to 6.2 min (12 faces) on 16 vCPUs (AMD EPYC), summing to 9.8 min.", "r²SCAN+rVV10 relaxation in a fixed cell (32 atoms, 6 k-points, cell with vacuum, 5 steps): 70 s on 4 vCPUs (Intel Xeon 6975P-C).", "r²SCAN+rVV10 relaxation in a fixed cell, 6 runs (cell with vacuum): from 30 s (48 atoms, 6 k-points, 4 steps) to 3.0 min (96 atoms, 4 k-points, 7 steps) on 16 vCPUs (AMD EPYC), summing to 10 min.", "r²SCAN+rVV10 single point, 17 runs: from 14 s (32 atoms, 4 k-points, cell with vacuum) to 4.6 min (80 atoms, 35 k-points, cell with vacuum) on 16 vCPUs, summing to 21 min.", "r²SCAN+rVV10 single point, 3 runs: from 9 s (8 atoms, 60 k-points) to 14 s (16 atoms, 32 k-points) on 4 vCPUs, summing to 33 s.", "r²SCAN+rVV10 single point with band energies, 3 runs (cell with vacuum): from 76 s (48 atoms, 8 k-points, bands at 14 k-points) to 6.1 min (80 atoms, 35 k-points, bands at 17 k-points) on 16 vCPUs, summing to 12 min.", "r²SCAN+rVV10 single point with band energies, 2 runs (8 atoms, bands at 1 k-point): 6 s (36 k-points) and 7 s (108 k-points) on 4 vCPUs (AMD EPYC).", "HSE06 single point with band energies (8 atoms, 108 k-points, bands at 4 k-points): 46 s on 16 vCPUs (AMD EPYC).", "HSE06 single point, 3 runs (cell with vacuum): from 66 s (32 atoms, 4 k-points) to 10 min (64 atoms, 4 k-points) on 16 vCPUs (AMD EPYC), summing to 19 min.", "Together these used 19 vCPU-hours.", "These runs were for 5 cuts of its faces together."]}}